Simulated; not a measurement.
{"formula": "Hg(NO3)(OH)", "space_group": "P2_1/c", "property": "point defect", "of": {"defect": "interstitial Li"}, "method": {"name": "r²SCAN+rVV10 supercell at one k-point, searched from several starting structures in PBEsol, corrected for its size, and set against HSE06's band edges", "program": "VASP 6.6.1, with our DFT code for the band edges and the permittivity, and pydefect 0.10.1 for the correction"}, "notes": ["Charges from +1 to −1 were calculated, in a supercell of 84 atoms whose images lie 9.7 Å apart. There, at one mean-value k-point, away from Γ, VASP relaxed seven defect structures with PBEsol, and then, with r²SCAN+rVV10, the best at each charge that the defect held. A relaxation stops, often at its first step in the second functional, once it is predicted to gain under 4 meV more in the first or 8 meV in the second, and that gain is counted. One that runs out of steps may have up to 50 meV left. The size correction (after Kumagai and Oba) uses a static permittivity of 6.5 to 9.4 by axis.", "Only its likeliest places were calculated, so a lower one may have been missed. Only the nearest neighbours are listed, so longer bonds may be left out. HSE06 often makes so wide a gap too narrow, by a few tenths of an eV or, in the widest, by over 2 eV, so levels may lie further from one edge or both than is given, and one just inside the true gap may be missed. The edges' error also passes into the formation energies of charged states, and of those with a shallow or localised carrier.", "The remaining notes are on the crystal's structure and ground state.", "The gap in r²SCAN+rVV10 is typically 20 to 30% too narrow, by our tests."], "caution": "Some of these results are doubtful; see the notes after them.", "structure": {"cell": {"a": 6.517, "b": 7.163, "c": 7.621, "beta": 114.42}, "sites": [["Hg", "4e", 0.004, 0.1311, 0.2725], ["N", "4e", 0.4135, 0.159, 0.0811], ["H", "4e", 0.2754, 0.6358, 0.9502], ["O", "4e", 0.1095, 0.6305, 0.9024], ["O", "4e", 0.213, 0.1049, 0.0384], ["O", "4e", 0.4266, 0.5722, 0.2977], ["O", "4e", 0.4434, 0.2005, 0.4961]], "relaxed_in": "r²SCAN+rVV10", "starting_structure": "a calculated one from the Materials Project"}, "values": {"host_band_gap_eV": 3.78, "stable_charges": [1], "further_charges_may_be_stable": true, "transition_levels": [], "formation_energy_with_fermi_level_at_valence_band_top_eV": {"+1": -1.06}, "formation_energy_with_fermi_level_in_mid_gap_eV": 0.83, "growth_for_these_energies": {"chemical_potentials_from_elements_at_0_K_eV": {"Li": -3.92}, "in_equilibrium_with": ["N₂ gas at 1000 K and 1 bar", "solid H₂O from the Materials Project", "solid HgO from the Materials Project", "solid LiNO₃ from the Materials Project"]}}, "ground_state": {"method": "r²SCAN+rVV10", "program": "our DFT code", "energy_above_hull_meV_per_atom": 0, "magnetic_order": "none"}, "notes_on_the_results": {"notes": ["Aligned by the mean electrostatic potential, HSE06's valence-band top lies 0.87 eV below r²SCAN+rVV10's, and its conduction-band bottom 0.54 eV above r²SCAN+rVV10's, whose gap is 2.37 eV with the supercell's settings. These values leave out spin–orbit coupling, which narrows the ground state's gap by 0.03 eV. Unless it is said below, a deep level stays put while those edges move, so its depth changes by that edge's shift.", "At a charge of +1, it has 5 O at 2.01 to 2.24 Å and 2 H at 2.33 Å. At a charge of −1, it has 5 O at 2.01 to 2.16 Å and 1 H at 2.45 Å, and one O atom has moved 1.1 Å away from it.", "By these energies the crystal can't form from H₂, N₂ and O₂ at 1000 K and 1 bar (−0.71 eV for H, −1.03 eV for N and −1.10 eV for O), so the growth that needs the least of those gases is taken, whether or not it is the best. From its element at 0 K, whatever else that would form, it costs 3.92 eV less.", "The following capture's numbers are only for information, and aren't settled, since the energy of one of its two charges isn't. At a charge of 0 the defect can capture a hole from the valence-band top, which frees 3.13 eV. The atoms then move, by 8.2 amu^½ Å in mass-weighted distance, and give 1.29 eV to phonons, so the emission peaks at 1.84 eV. Of that relaxation, 0.32 eV is the correction for the cell's size, mostly for the ions' polarisation beyond it. The motion and its forces are only those within the cell. By the forces that set off that motion, the phonons' mean energy is 53 meV, and so the Huang–Rhys factor is 24. That makes the band 0.62 eV wide at half its height in the cold, and 0.70 eV at 300 K. The two states' parabolas cross 0.66 eV up, which is the classical barrier to capture without light. Any error in HSE06's gap passes into these energies. This capture is at the level (+1/0), 3.13 eV above the valence-band top and 0.66 eV below the conduction-band bottom. That isn't among the levels above, since the state at a charge of 0 misses being stable by 0.07 eV where it comes nearest. In that state the electron traps itself. 44% of its orbital is on one Hg, with 22% in all on two O nearby. The Hg's 2 bonds to O, of 2.10 Å, lengthen by 0.27 Å. The angle between those two bonds closes from 163° to 146°.", "At a charge of −1 the defect has more electrons than its kind usually holds. The extra electrons may be trapped on the host's atoms beside it, and no run shows whether they would be lower if trapped far away.", "A charge more negative than 0 would be unusual for this defect, and isn't counted. Whether a charge more negative than +1 is stable isn't known, since that turns on an energy that this method can't give.", "These numbers aren't settled, and are only for information. With the Fermi level at the valence-band top, the formation energy came out at 2.06 eV at a charge of 0 and 5.05 eV at −1. Counted from the valence-band top, the runs put the level (+1/−1) at 3.06 eV.", "With the Fermi level less than 1.06 eV above the valence-band top its energy is below zero, so it would form until it had pushed the Fermi level back."], "on_the_method": {"known_error": "This sort of defect wasn't checked systematically, but donors' levels deeper than 0.1 eV were 0.4 eV from measured ones on average, and anion vacancies' 0.6 eV; formation energies were 0.5 eV off for Schottky and Frenkel pairs, nearly all in halides, and a like calculation of neutral oxygen vacancies was 0.8 eV off."}}, "run_times": {"this_property": ["Our DFT code, r²SCAN single point (28 atoms, 36 k-points): 7 s on 4 vCPUs (AMD EPYC 9R45).", "Our DFT code, r²SCAN single point (28 atoms, 120 k-points): 10 s on 16 vCPUs (AMD EPYC).", "Our DFT code, r²SCAN single point with band energies, 2 runs (28 atoms, 36 k-points): 8 s (bands at 16 k-points) and 14 s (bands at 92 k-points) on 16 vCPUs (AMD EPYC).", "Our DFT code, HSE06 single point with band energies (28 atoms, 36 k-points, bands at 1 k-point): 3.2 min on 16 vCPUs (Intel Xeon).", "Our DFT code, r²SCAN single point with band energies (28 atoms, 60 k-points, bands at 4 k-points): 12 s on 16 vCPUs (Intel Xeon).", "Our DFT code, r²SCAN DFPT Γ-point phonons, permittivity and Born charges with their ground state (28 atoms, 48 k-points, further k-points of its own for the field's response): 1.9 min on 16 vCPUs (Intel Xeon).", "pydefect, finite-size charge corrections, 16 runs: 2 to 6 s each on 4 vCPUs, summing to 60 s.", "Its runs, timed or not, include those on the perfect crystal, and any on an element, but not those behind its hull of competing phases."]}}